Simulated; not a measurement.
{"material": "amorphous SiO₂/largely crystalline HfO₂ with an oxide layer of 75% Li and 25% Ga", "family": "dipole layers between amorphous silica and largely crystalline hafnia", "design": {"dopant": "Li", "codopant": "Ga", "share": 25}, "added_cations_1e14_per_cm2": {"Ga": 1.81, "Li": 5.44}, "method": "Learned potentials made this structure. NEP89 quenched the two films, and PET-MAD relaxed them, and then, with every mass set to 25 u, melted the middle of the stack at 5000 K, held it at 3200 K for 4.5 ps, cooled it to 1400 K in 9 ps and then to 100 K, and relaxed it. r²SCAN at 500 eV (PAW, Γ point, dipole correction) then relaxed it for up to 12 steps, towards 0.12 eV/Å. Atoms tagged 0 stayed where the potentials put them, and those tagged 2 moved as one body. The undoped stacks' and crystalline oxides' values were calculated beforehand in the DFT code, with the same PAW files. A threshold shift is the vacuum step of a blank, which is the same stack with a layer of HfO₂, less this stack's.", "check_against_measurements": "This method missed its check: for six elements, differences between mean shifts were 0.32 V off, where 0.25 was allowed and predicting no change gives 0.44. That supports a large change's direction, and not its size. The other quantities are unchecked. No measured shift was compared for Ga. No measured shift was compared for Li.", "limits": "There is no silicon channel, gate metal or fixed charge, and the layer was put at the interface by hand. The potentials have no explicit long-range electrostatics. PET-MAD's energies favour large dipoles more than r²SCAN's do, so it probably exaggerates differences between layers. The slab's free faces can set its gap. The melt's height is fixed by an assumed volume for each oxide, which the added thickness mostly repeats.", "note": "This is one small glass. Its step scatters from glass to glass by 0.6 to 1.2 V, depending on the layer, so only the mean of many is a prediction. A state's shares are as the DFT code divides it among the atoms, and another division would give other shares.", "zero_of_the_shifts": "The blank only adds HfO₂ to HfO₂, which should shift nothing, yet its vacuum step lies 0.26 ± 0.05 V from that of the stack with no layer, for an unknown cause. So the zero of these shifts is unsure by about that much, and those from the blank were mostly more negative than the measured ones.", "threshold_shift_of_all_cells_V": {"mean": -0.715, "standard_error": 0.075, "cells": 126, "mean_from_the_stack_with_no_layer": -0.449}, "r2SCAN": {"vacuum_step_hafnia_less_silica_eV": -0.161, "slab_gap_eV": 4.427, "highest_filled_state_shares": {"O": 0.96, "Si": 0.0, "Hf": 0.04, "Li": 0.0, "Ga": 0.0}, "lowest_empty_state_shares": {"O": 0.65, "Si": 0.22, "Hf": 0.05, "Li": 0.07, "Ga": 0.01}, "threshold_shift_V": -1.34, "largest_force_left_eV_per_angstrom": 0.113, "dopants": {"Ga": {"effective_coordination_number": 3.93, "oxygen_bond_angstrom": 1.843, "share_of_its_oxygens_on_Si": 0.62, "share_of_its_oxygens_on_Hf": 0.38}, "Li": {"effective_coordination_number": 3.02, "oxygen_bond_angstrom": 1.998, "share_of_its_oxygens_on_Si": 0.76, "share_of_its_oxygens_on_Hf": 0.53}}, "Si_O_Si_bridges": 39, "oxygens_on_one_Si": 18, "O_O_bonds": 0}, "structure_from_the_learned_potentials": {"cell_angstrom": [10.5, 10.5, 28.0], "elements": "O Si O O O O Si O O O Si O O O Si O O Si O Si O Si O O O Si O Si Si O Si Si O O O O Si O O O O O Si O O O O O Si Si Si Si O O O O O O O O Si O O Si Si Si O O Si O Si O O Hf O Hf Hf Hf Hf O Hf O Hf Hf O O Hf O Hf O Hf O Hf O O Hf O O O Hf O Hf O O O O O O O O O O Hf O O O O O O O O O O O Hf Hf Hf O Hf O O Hf O O O O Hf O Hf O Hf O O O Li Li Ga Li Li O Li Ga Li O O O O O", "tags": "01010000100110100100010101110100001000111101111011010101101111101001001111221122122112121211222211111221222112212122211112221221111212111222212111111111111111", "positions_angstrom": [[2.121, 7.28, 5.329], [6.059, 8.485, 10.055], [10.264, 1.556, 8.064], [5.311, 1.025, 14.722], [2.691, 8.242, 7.818], [8.355, 8.876, 6.883], [4.831, 10.38, 6.212], [0.05, 10.174, 6.103], [10.097, 1.825, 13.586], [6.27, 8.581, 8.451], [0.687, 0.964, 6.84], [2.029, 9.686, 11.299], [1.186, 2.473, 10.128], [10.127, 7.461, 5.7], [1.405, 8.817, 12.603], [0.096, 8.623, 8.116], [5.405, 4.219, 6.478], [5.941, 5.447, 10.155], [1.073, 3.748, 7.668], [0.381, 2.865, 8.823], [3.674, 9.359, 5.634], [8.92, 4.581, 10.359], [3.021, 3.514, 5.805], [7.35, 4.686, 10.033], [0.8, 4.905, 5.345], [9.46, 5.926, 15.528], [4.795, 5.988, 13.07], [5.423, 0.008, 13.445], [0.868, 6.426, 5.912], [0.892, 5.248, 12.043], [1.425, 3.586, 6.093], [3.498, 0.993, 8.435], [4.831, 1.484, 5.738], [4.603, 10.494, 7.805], [7.252, 9.323, 10.717], [6.742, 6.724, 6.721], [9.913, 8.779, 6.653], [4.023, 2.496, 8.037], [3.445, 0.893, 10.031], [5.028, 4.453, 11.054], [0.24, 7.825, 12.047], [9.049, 3.754, 11.719], [6.857, 8.356, 6.965], [8.326, 7.077, 15.578], [2.564, 7.951, 13.262], [9.468, 3.65, 9.131], [6.133, 6.973, 10.633], [1.055, 6.288, 7.531], [2.98, 3.239, 14.477], [0.454, 6.5, 11.13], [1.317, 7.613, 8.421], [9.749, 0.245, 13.416], [0.813, 2.128, 5.69], [9.579, 6.055, 10.357], [2.126, 0.716, 7.582], [4.12, 0.279, 12.468], [6.716, 0.538, 12.609], [6.137, 9.443, 5.969], [7.512, 1.505, 10.345], [1.449, 7.077, 9.937], [3.582, 10.152, 11.098], [3.595, 3.428, 12.9], [3.648, 6.616, 15.394], [5.452, 5.758, 7.092], [7.683, 0.268, 11.313], [3.242, 7.932, 6.3], [4.287, 6.706, 6.485], [4.585, 9.057, 10.473], [4.372, 2.923, 6.494], [5.309, 5.519, 8.698], [4.903, 4.452, 12.712], [9.266, 0.165, 11.805], [3.281, 1.653, 18.016], [6.235, 2.938, 15.253], [2.545, 3.492, 20.65], [4.295, 4.906, 21.136], [4.299, 5.58, 16.918], [9.504, 3.68, 18.522], [4.294, 10.153, 21.15], [6.049, 6.018, 20.856], [6.224, 8.58, 18.465], [9.544, 3.488, 20.654], [0.794, 4.903, 21.136], [2.486, 8.86, 18.421], [0.47, 2.437, 18.164], [2.544, 0.766, 20.854], [9.557, 8.956, 18.582], [4.294, 8.779, 22.621], [10.388, 3.789, 13.266], [7.791, 3.53, 22.609], [3.854, 0.805, 16.37], [6.244, 4.411, 16.739], [9.546, 2.237, 22.238], [2.544, 8.74, 20.666], [4.291, 3.534, 22.607], [0.796, 10.151, 21.15], [5.766, 1.792, 17.156], [9.244, 9.931, 16.83], [2.44, 4.476, 17.048], [1.15, 6.025, 17.359], [6.65, 9.535, 16.627], [7.797, 4.904, 21.14], [0.794, 6.338, 22.667], [9.564, 5.117, 16.99], [4.295, 1.095, 22.666], [6.042, 3.493, 20.652], [6.042, 8.741, 20.666], [0.739, 4.857, 19.043], [7.686, 4.724, 19.044], [0.795, 1.094, 22.668], [0.798, 3.532, 22.607], [0.862, 9.994, 19.084], [2.545, 7.485, 22.245], [4.37, 4.362, 18.859], [7.8, 6.337, 22.67], [9.544, 0.76, 20.858], [6.047, 0.766, 20.856], [5.602, 6.897, 17.685], [4.247, 3.827, 15.341], [5.39, 8.947, 13.853], [2.723, 1.75, 15.035], [9.546, 6.016, 20.852], [9.543, 8.737, 20.665], [4.295, 6.339, 22.665], [6.182, 3.407, 18.529], [7.793, 10.151, 21.152], [6.045, 2.242, 22.237], [8.007, 2.286, 18.476], [2.268, 3.18, 18.558], [7.736, 10.142, 19.029], [0.676, 9.945, 13.49], [2.546, 2.242, 22.236], [4.373, 9.546, 18.97], [2.544, 6.018, 20.851], [0.543, 7.738, 18.092], [1.592, 4.046, 14.354], [7.709, 0.803, 17.155], [7.795, 1.092, 22.671], [9.546, 7.484, 22.245], [0.795, 8.779, 22.621], [6.047, 7.487, 22.247], [8.056, 7.651, 18.447], [7.79, 8.778, 22.623], [9.178, 4.845, 14.367], [0.528, 0.776, 10.893], [1.912, 6.181, 14.241], [8.191, 8.885, 15.622], [7.233, 2.902, 11.742], [8.305, 2.064, 8.87], [2.904, 6.887, 17.963], [2.866, 2.979, 10.977], [4.254, 7.512, 13.94], [7.441, 6.083, 17.616], [2.932, 9.636, 16.646], [7.944, 2.087, 15.648], [6.205, 3.662, 13.323], [8.618, 9.954, 14.225], [0.486, 6.495, 15.465]]}, "structure_after_r2SCAN": {"cell_angstrom": [10.5, 10.5, 28.0], "elements": "O Si O O O O Si O O O Si O O O Si O O Si O Si O Si O O O Si O Si Si O Si Si O O O O Si O O O O O Si O O O O O Si Si Si Si O O O O O O O O Si O O Si Si Si O O Si O Si O O Hf O Hf Hf Hf Hf O Hf O Hf Hf O O Hf O Hf O Hf O Hf O O Hf O O O Hf O Hf O O O O O O O O O O Hf O O O O O O O O O O O Hf Hf Hf O Hf O O Hf O O O O Hf O Hf O Hf O O O Li Li Ga Li Li O Li Ga Li O O O O O", "tags": "01010000100110100100010101110100001000111101111011010101101111101001001111221122122112121211222211111221222112212122211112221221111212111222212111111111111111", "positions_angstrom": [[2.121, 7.28, 5.329], [6.144, 8.574, 10.07], [10.264, 1.556, 8.064], [5.439, 1.299, 14.747], [2.691, 8.242, 7.818], [8.355, 8.876, 6.883], [4.831, 10.38, 6.212], [0.05, 10.174, 6.103], [10.246, 2.0, 13.562], [6.27, 8.581, 8.451], [0.687, 0.964, 6.84], [2.15, 9.688, 11.382], [1.217, 2.528, 10.12], [10.127, 7.461, 5.7], [1.514, 8.872, 12.694], [0.096, 8.623, 8.116], [5.405, 4.219, 6.478], [6.023, 5.539, 10.125], [1.073, 3.748, 7.668], [0.381, 2.865, 8.823], [3.674, 9.359, 5.634], [8.954, 4.653, 10.414], [3.021, 3.514, 5.805], [7.423, 4.777, 9.944], [0.8, 4.905, 5.345], [9.663, 6.336, 15.619], [4.803, 6.222, 13.06], [5.539, 0.252, 13.495], [0.868, 6.426, 5.912], [1.032, 5.136, 11.877], [1.425, 3.586, 6.093], [3.498, 0.993, 8.435], [4.831, 1.484, 5.738], [4.603, 10.494, 7.805], [7.332, 9.459, 10.692], [6.742, 6.724, 6.721], [9.913, 8.779, 6.653], [4.023, 2.496, 8.037], [3.45, 0.853, 10.011], [5.114, 4.621, 11.083], [0.438, 7.75, 12.173], [9.013, 3.928, 11.842], [6.857, 8.356, 6.965], [8.528, 7.488, 15.708], [2.692, 8.126, 13.452], [9.52, 3.702, 9.204], [6.276, 7.053, 10.599], [1.055, 6.288, 7.531], [2.986, 3.38, 14.445], [0.55, 6.504, 11.143], [1.317, 7.613, 8.421], [9.847, 0.421, 13.422], [0.813, 2.128, 5.69], [9.63, 6.13, 10.425], [2.126, 0.716, 7.582], [4.239, 0.421, 12.484], [6.819, 0.748, 12.605], [6.137, 9.443, 5.969], [7.594, 1.64, 10.344], [1.496, 7.104, 9.936], [3.68, 10.223, 11.154], [3.595, 3.714, 12.905], [3.98, 6.907, 15.5], [5.452, 5.758, 7.092], [7.768, 0.403, 11.308], [3.242, 7.932, 6.3], [4.287, 6.706, 6.485], [4.688, 9.106, 10.564], [4.372, 2.923, 6.494], [5.309, 5.519, 8.698], [4.936, 4.685, 12.714], [9.343, 0.293, 11.822], [3.423, 2.255, 17.992], [6.276, 3.36, 15.36], [2.732, 4.071, 20.783], [4.482, 5.485, 21.269], [4.492, 6.195, 17.228], [9.693, 4.207, 18.669], [4.482, 10.732, 21.282], [6.236, 6.597, 20.989], [6.421, 9.186, 18.627], [9.73, 4.067, 20.787], [0.982, 5.482, 21.269], [2.67, 9.451, 18.562], [0.67, 2.998, 18.326], [2.731, 1.345, 20.986], [9.75, 9.552, 18.699], [4.48, 9.358, 22.754], [10.402, 3.983, 13.37], [7.978, 4.11, 22.742], [3.95, 1.328, 16.351], [6.259, 4.868, 16.825], [9.732, 2.816, 22.371], [2.731, 9.319, 20.799], [4.478, 4.113, 22.74], [0.983, 10.731, 21.282], [5.938, 2.232, 17.231], [9.405, 10.434, 16.9], [2.634, 5.07, 17.182], [1.304, 6.582, 17.518], [6.83, 10.012, 16.744], [7.984, 5.483, 21.272], [0.981, 6.917, 22.8], [9.745, 5.583, 17.103], [4.482, 1.674, 22.799], [6.229, 4.073, 20.785], [6.229, 9.32, 20.799], [0.906, 5.442, 19.176], [7.84, 5.246, 19.147], [0.982, 1.673, 22.801], [0.984, 4.111, 22.74], [1.048, 10.573, 19.211], [2.732, 8.064, 22.378], [4.56, 4.904, 19.025], [7.987, 6.917, 22.802], [9.732, 1.34, 20.991], [6.234, 1.345, 20.988], [5.822, 7.461, 17.922], [4.228, 3.757, 15.429], [5.574, 9.192, 13.915], [2.677, 1.862, 14.887], [9.733, 6.595, 20.984], [9.73, 9.316, 20.798], [4.482, 6.918, 22.798], [6.367, 3.912, 18.641], [7.98, 10.73, 21.284], [6.232, 2.821, 22.37], [8.198, 2.842, 18.468], [2.469, 3.748, 18.674], [7.92, 10.737, 19.138], [0.712, 10.024, 13.483], [2.733, 2.821, 22.368], [4.558, 10.138, 19.115], [2.73, 6.597, 20.984], [0.721, 8.347, 18.131], [1.629, 4.268, 14.416], [7.874, 1.32, 17.183], [7.982, 1.672, 22.804], [9.733, 8.063, 22.378], [0.982, 9.358, 22.754], [6.234, 8.066, 22.38], [8.259, 8.237, 18.597], [7.977, 9.357, 22.756], [9.378, 5.245, 14.459], [0.706, 0.877, 10.957], [2.22, 6.412, 14.551], [8.335, 9.293, 15.782], [7.242, 2.913, 11.935], [8.22, 2.277, 8.845], [3.072, 7.476, 18.115], [2.352, 3.778, 11.207], [4.445, 7.766, 13.984], [7.671, 6.674, 17.781], [3.141, 10.14, 16.772], [8.038, 2.537, 15.622], [6.221, 3.932, 13.39], [8.701, 10.259, 14.304], [0.694, 6.898, 15.57]]}, "run_times": ["melt and quench of 2 cells with the learned potential PET-MAD, 64 runs (158 atoms): 2,067 to 6,569 s each on 4 vCPUs (AMD EPYC, Intel Xeon).", "r²SCAN relaxation, 126 runs (158 atoms): 96 to 869 s each on 16 vCPUs (AMD EPYC, Intel Xeon).", "HSE06 single point, 4 runs (158 atoms): 362 to 880 s each on 16 vCPUs (AMD EPYC, Intel Xeon)."]}